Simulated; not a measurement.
{"formula": "Rb3EuV2O8", "space_group": "P-3m1", "property": "electric field gradients and quadrupole couplings", "method": {"name": "r²SCAN", "program": "dft", "known_error": "In our tests on 74 crystals, none a known magnet or with a U, 83 quadrupole couplings lay typically 10% from the measured ones, but small ones can be far off, and in four salts with nearly degenerate d orbitals Fe's Mössbauer splittings were mostly 1.6 to 3 times too large."}, "notes": ["The gradients are for atoms at rest. Vzz is the tensor's principal value of largest size. A coupling is the size of eQVzz/h, for the isotope's tabulated quadrupole moment Q (Stone, IAEA, INDC(NDS)-0833, 2021). A site's number counts its element's sites in the structure's order.", "Spin–orbit coupling is left out, which can move the gradients at and beside Eu. In our tests it moved some heavy elements' by next to nothing, and Bi's in Bi₂Se₃ by over half.", "The gradients are those of the magnetic state, whose order, uneven filling of the orbitals or slight distortion can give a site a gradient or an asymmetry that the structure's symmetry forbids. Where it makes a site's atoms differ, the largest is given. An NQR line leaves out the hyperfine field of that order, which would split it.", "The remaining notes are on the crystal's structure and ground state.", "r²SCAN puts Eu's filled 4f levels too high, which narrows the gap of a compound of divalent Eu or closes it, and its volume can be 5% too small. It also binds trivalent Eu too weakly, by about 0.6 eV for each Eu atom beyond its usual error, in our test against measurement.", "Beside the open 4f shell of trivalent Ce, Eu or Yb, the gap in r²SCAN usually opens at the 4f levels, and was 4 to 8 times too narrow in our tests on five oxides.", "r²SCAN can choose the wrong magnetic order, or give one to a crystal that really has none."], "caution": "The crystal's structure or ground state is in some doubt; see the notes after the results.", "structure": {"cell": {"a": 6.066, "c": 7.85}, "sites": [["Rb", "1a", 0, 0, 0], ["Rb", "2d", "1/3", "2/3", 0.3043], ["Eu", "1b", 0, 0, 0.5], ["V", "2d", "1/3", "2/3", 0.7479], ["O", "2d", "1/3", "2/3", 0.9579], ["O", "6i", 0.1779, 0.8221, 0.6726]], "relaxed_in": "r²SCAN", "starting_structure": "a calculated one, made by putting other elements into a structure from the Materials Project or the Crystallography Open Database and relaxing it with the learned potential PET-OMat"}, "values": {"sites": {"Rb1": {"Vzz_1e21_V_per_m2": -2.42, "asymmetry": 0.0, "isotope": "87Rb", "quadrupole_coupling_size_MHz": 7.83, "highest_NQR_line_MHz": 3.91}, "Rb2": {"Vzz_1e21_V_per_m2": 0.0}, "Eu": {"Vzz_1e21_V_per_m2": null}, "V": {"Vzz_1e21_V_per_m2": -1.9, "asymmetry": 0.0, "Vzz_axis": "along c (towards a neighbouring O)", "isotope": "51V", "quadrupole_coupling_size_MHz": 2.39, "highest_NQR_line_MHz": 0.512}, "O1": {"Vzz_1e21_V_per_m2": 0.25, "asymmetry": 0.0, "isotope": "17O", "quadrupole_coupling_size_MHz": 0.153, "highest_NQR_line_MHz": 0.046}, "O2": {"Vzz_1e21_V_per_m2": 1.81, "asymmetry": 0.73, "isotope": "17O", "quadrupole_coupling_size_MHz": 1.12, "highest_NQR_line_MHz": 0.311}}}, "ground_state": {"method": "r²SCAN", "program": "dft", "energy_above_hull_meV_per_atom": 0, "magnetic_order": "ferromagnetic", "kind_of_order_is_decided_in_this_method": false}, "notes_on_the_results": {"notes": ["In 10²¹ V/m², Vzz comes out as −3.03 (asymmetry 0.00) at Eu. That isn't given as a value, since the f shell isn't half full, and this calculation can't be relied on for which of its orbitals are filled.", "By Löwdin's projections, V's d orbitals hold 3.32 electrons, and dxy + dx²−y² − (dxz + dyz)/2 − dz² is −0.14, with z along the axis of Vzz. These counts move charge from anions to cations, so they compare only between sites with like neighbours, and to about 0.03 electron. A positive imbalance makes Vzz more positive, but uneven p orbitals, which aren't counted, often outweigh it.", "At Rb2, Vzz is under 0.005 in size, and is counted as zero.", "The remaining notes are on the crystal's structure and ground state.", "Its Eu has a moment of about 6 μB, which marks it as trivalent, or nearly so. The real trivalent ion has no moment in its ground state, since its orbital moment, which is left out here, cancels its spin. r²SCAN also puts its one empty majority-spin 4f level at or just above the Fermi level, which closes any real gap or makes it far too narrow.", "The magnetic order is undecided, since the lowest states are too close to rank with confidence."]}, "run_times": {"this_property": ["r²SCAN single point with electric field gradients, 2 runs (14 atoms, 144 k-points, spin-polarised): 57 to 70 s each on 4 vCPUs (Intel Xeon).", "r²SCAN single point (14 atoms, 144 k-points, spin-polarised): 60 s on 4 vCPUs (Intel Xeon).", "Together these used 12 vCPU-minutes."]}}